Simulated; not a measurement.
{"formula": "TiOs", "space_group": "Pm-3m", "property": "Seebeck coefficient against doping and temperature", "of": {"carriers": "electrons"}, "method": {"name": "Boltzmann equation at a constant relaxation time, on HSE06's bands with spin–orbit coupling, as our own script fitted them to its levels and r²SCAN's", "program": "The DFT code and BoltzTraP2 26.3.1", "known_error": "In our tests on five undoped semimetals at 300 K, it had the wrong sign in two, and missed the measured coefficients by 8 to 79 μV/K, while it gave another, Fe₂VAl, a false gap of about 1 eV. In later tests with the DFT code on ScAs and WSi₂, whose bands overlap by over 1 eV, it had the right signs, and missed their small coefficients by up to 7 μV/K. Our only test on a doped crystal whose bands overlap by over 0.1 eV in r²SCAN was Cu₃SbSe₄, which is really a semiconductor, and there it missed measured coefficients by up to 370 μV/K."}, "notes": ["Each mass is that of one parabolic band with as many electrons and the same conductivity or Seebeck coefficient. Those are of the electrons alone, and count the undoped crystal's own among them.", "While one sign of carrier conducts, the coefficient depends on how the relaxation time changes with energy, and not on its length. The second set of values has scattering in proportion to the density of states, which in doped crystals missed measurements by more, nearly always falling short, and sometimes had the wrong sign. Among undoped semimetals it had the measured sign in CoSi, NbP, NbAs, TaAs and ScAs, but on r²SCAN's bands not in Fe₂VAl.", "Doping only moves the Fermi level in the static crystal's bands, which is crude at 10²¹ per cm³. Phonon drag and polarons are left out, and whether the crystal can be so doped or so heated isn't calculated."], "caution": "Some of these results are doubtful; see the notes after them.", "structure": {"cell": {"a": 3.081}, "sites": [["Ti", "1a", 0, 0, 0], ["Os", "1b", 0.5, 0.5, 0.5]], "relaxed_in": "r²SCAN", "starting_structure": "a measured one from the Crystallography Open Database"}, "values": {"net_doping_per_cm3": [1e+18, 1e+19, 1e+20, 1e+21], "seebeck_coefficient_microvolt_per_K": {"300 K": [-1, -1, -1, -1], "600 K": [-1, -1, -1, -2], "900 K": [1, 1, 0, -3]}, "seebeck_coefficient_with_scattering_by_density_of_states_microvolt_per_K": {"300 K": [-1, -1, -1, 2], "600 K": [-2, -2, -1, 4], "900 K": [-1, -1, -1, 6]}, "conductivity_over_relaxation_time_1e18_per_ohm_m_s": {"300 K": [210, 210, 210, 210], "600 K": [210, 210, 210, 210], "900 K": [210, 210, 210, 210]}, "undoped_seebeck_coefficient_microvolt_per_K": {"300 K": -1, "600 K": -1, "900 K": 1}, "undoped_seebeck_coefficient_with_scattering_by_density_of_states_microvolt_per_K": {"300 K": -1, "600 K": -2, "900 K": -1}, "undoped_conductivity_over_relaxation_time_1e18_per_ohm_m_s": {"300 K": 210, "600 K": 210, "900 K": 210}, "undoped_carriers_of_each_sign_per_cm3": {"300 K": 1.2e+21, "600 K": 1.3e+21, "900 K": 1.3e+21}, "fermi_level_above_the_conduction_band_bottom_eV": {"300 K": [0.52, 0.52, 0.53, 0.67], "600 K": [0.52, 0.52, 0.53, 0.66], "900 K": [0.52, 0.52, 0.53, 0.66]}, "conductivity_mass_in_electron_masses": {"300 K": [0.39, 0.39, 0.39, 0.42], "600 K": [0.39, 0.39, 0.4, 0.42], "900 K": [0.4, 0.4, 0.4, 0.44]}, "seebeck_mass_in_electron_masses": {"300 K": [0.73, 0.73, 0.74, 0.63], "600 K": [0.7, 0.7, 0.7, 0.63], "900 K": [0.68, 0.68, 0.68, 0.66]}, "highest_power_factor_over_relaxation_time_1e10_W_per_m_K2_s": {"300 K": 0.062, "600 K": 0.11, "900 K": 0.21}, "doping_at_that_power_factor_per_cm3": {"300 K": 5e+20, "600 K": 7e+20, "900 K": 1e+21}, "seebeck_coefficient_at_that_power_factor_microvolt_per_K": {"300 K": -2, "600 K": -2, "900 K": -3}, "overlap_of_these_bands_eV": 1.41}, "ground_state": {"method": "r²SCAN", "program": "dft", "energy_above_hull_meV_per_atom": 0, "magnetic_order": "none"}, "notes_on_the_results": {"notes": ["The bands are r²SCAN's, corrected by a fit to HSE06's own levels at 87 k-points. Near the edges the fit misses a point that is left out of it by about 5 meV, on average.", "The bands have an overlap of 1.41 eV, against an overlap of 1.66 eV in r²SCAN with spin–orbit coupling. A narrow gap or an overlap can change much with the method, and these results with it.", "Within 0.3 eV of their bottom, the conduction bands have minima at a point near k = (0.5, 0.03, 0) (3 valleys). Here k is in the reciprocal axes of the conventional cell. Valleys with a barrier of under 15 meV between them count as one.", "BoltzTraP2 interpolated the bands from 720 k-points that symmetry leaves distinct, and misses further points in and around the overlap by about 4 meV.", "If the real crystal has a gap, even HSE06 may leave it too narrow or closed, since the structure was relaxed without one, which can move the bonds that set it.", "The undoped crystal's own electrons and holes change the coefficient by 10 μV/K or more up to 10²¹ per cm³ at 300 K, up to 10²¹ at 600 K and up to 10²¹ at 900 K, and the second set's often at heavier doping and lower temperature too. Those values, of which some even have their sign reversed, hang on the overlap, and on giving electrons and holes the same relaxation time.", "The undoped values hang on the overlap, and the coefficient above all on the assumption that electrons and holes have the same relaxation time. At 900 K the two sets disagree even in its sign, so the bands alone don't settle it.", "The highest power factor is sought among the dopings of 10¹⁷ to 10²¹ per cm³ that give the coefficient the carriers' own sign, and leave the Fermi level within 0.5 eV of the overlap. At 900 K it is still rising at one of those limits. At 300, 600 and 900 K its coefficient is under 100 μV/K in size, so the carriers' own conduction of heat would leave a poor thermoelectric."]}, "run_times": {"this_property": ["r²SCAN+SOC single point with band energies, 8 runs (2 atoms, 13×13×13 k-mesh): from 8 s (bands at 8 k-points) to 13 s (bands at 254 k-points) on 4 vCPUs (Intel Xeon), summing to 85 s.", "Gaussian-process model of a hybrid's correction to the bands, 4 runs: 2 s each on 4 vCPUs (AMD EPYC), summing to 8 s.", "HSE06+SOC single point with band energies, 3 runs (2 atoms, 256 k-points, light settings): from 11 s to 21 s (both of those: bands at 20 k-points) on 16 vCPUs, summing to 44 s.", "BoltzTraP2, band interpolation and Boltzmann transport (2 atoms, 5 bands, 720 irreducible k-points): 58 s on 4 vCPUs (AMD EPYC).", "BoltzTraP2, band interpolation and search for valleys (2 atoms, 5 bands, 720 irreducible k-points): 55 s on 4 vCPUs (AMD EPYC).", "Together these used 25 vCPU-minutes."]}}